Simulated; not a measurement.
{"material": "amorphous Si₆₀B₄₀ at 1.956 g/cm³", "nominal_atomic_percent": {"B": 40.0, "Si": 60.0}, "how_its_cells_were_made": "Learned potentials (NEPs) cooled 6 melts of about 100 atoms (starting temperature 2200 to 2400 K) at 5.1 to 21 K/ps, at the stated density. Of several coolings of each, the amorphous one of lowest energy was annealed by the learned potential PET-MAD. The amorphous ones were 6 from NEP89. VASP, in r²SCAN+rVV10 without spin, then relaxed each glass's atoms at 0 K. Springs hindered gas molecules from forming while it was hot. The density is an input. So fast a quench leaves far more dangling bonds than a real film has, and the composition may really crystallise or unmix.", "remarks": ["Some of these results are doubtful; see the notes after them."], "cell": "Number 2 of 3. One cell's values scatter about the glass's.", "atoms_in_the_cell": {"B": 40, "Si": 60}, "structure": {"method": "A learned potential's quench, last relaxed in r²SCAN+rVV10 by our DFT code.", "cubic_cell_side_angstrom": 12.159, "positions_angstrom": {"B": [[4.64, 8.56, 1.91], [4.68, 8.79, 3.61], [3.78, 9.82, 2.53], [4.21, 12.07, 3.89], [8.55, 7.18, 2.05], [3.95, 7.57, 8.82], [4.22, 11.55, 2.26], [5.04, 6.88, 1.4], [10.97, 8.22, 3.57], [4.06, 9.94, 6.91], [2.32, 9.84, 7.31], [10.21, 10.79, 4.92], [8.33, 1.31, 11.83], [9.56, 0.08, 5.59], [11.85, 8.37, 5.13], [7.41, 7.85, 3.27], [10.1, 9.91, 3.38], [1.09, 11.53, 2.74], [11.19, 9.79, 6.02], [0.51, 10.07, 2.01], [5.13, 8.9, 7.92], [10.14, 9.01, 4.93], [4.15, 0.61, 0.96], [3.9, 9.83, 11.18], [3.85, 11.29, 10.14], [5.79, 7.73, 2.82], [0.55, 8.59, 3.23], [8.51, 6.52, 3.7], [1.49, 10.04, 3.56], [2.44, 10.71, 10.92], [10.11, 6.77, 3.01], [7.2, 0.6, 10.67], [4.73, 6.74, 9.97], [11.27, 9.23, 2.18], [8.55, 11.86, 11.87], [2.23, 9.01, 10.94], [11.62, 11.48, 5.73], [2.83, 10.99, 3.31], [3.38, 8.38, 7.49], [12.08, 7.74, 8.33]], "Si": [[0.29, 6.91, 6.44], [10.58, 7.01, 9.54], [7.36, 10.41, 0.53], [7.26, 11.74, 8.86], [8.86, 3.2, 3.23], [4.54, 3.91, 11.68], [4.93, 10.24, 0.76], [10.55, 10.92, 11.19], [1.73, 7.35, 12.04], [11.57, 11.99, 3.75], [7.57, 2.6, 1.06], [10.97, 9.49, 7.98], [6.88, 4.44, 11.51], [2.6, 0.59, 11.5], [6.37, 5.64, 9.43], [1.95, 11.32, 8.81], [3.44, 1.77, 4.22], [3.98, 6.27, 11.8], [8.38, 9.41, 2.4], [1.75, 8.5, 8.96], [3.92, 4.44, 6.61], [8.3, 8.19, 5.12], [10.3, 7.89, 1.04], [11.07, 0.7, 7.22], [3.16, 1.16, 8.08], [4.42, 10.37, 4.91], [4.25, 6.95, 4.53], [8.57, 9.71, 8.61], [7.28, 8.46, 11.32], [10.29, 1.64, 4.44], [5.04, 0.61, 11.04], [2.4, 2.49, 6.22], [1.46, 7.01, 2.2], [5.12, 2.42, 1.28], [8.37, 6.46, 8.29], [4.81, 11.37, 8.28], [11.67, 11.48, 9.1], [9.56, 8.76, 10.73], [8.51, 0.73, 7.16], [12.0, 2.6, 6.05], [8.95, 4.77, 6.71], [1.03, 10.09, 5.67], [5.68, 3.73, 8.19], [7.05, 6.57, 0.67], [0.74, 10.22, 12.13], [8.01, 2.58, 10.32], [4.33, 2.5, 9.73], [3.58, 5.85, 2.58], [5.44, 4.9, 4.81], [2.51, 0.71, 2.29], [7.14, 8.34, 7.26], [10.61, 4.79, 3.51], [7.79, 4.84, 4.62], [2.82, 6.68, 6.4], [5.25, 8.78, 10.04], [11.23, 4.85, 5.88], [4.38, 3.64, 3.14], [7.99, 2.91, 7.85], [11.81, 5.58, 1.78], [11.62, 6.44, 11.72]]}}, "density": {"method": "It's an input.", "g_per_cm3": 1.96}, "pressure": {"method": "The static pressure at that density, in r²SCAN+rVV10 by our DFT code.", "known_error": "It was within 1.5 GPa of VASP's in 19 films. It depends on the quench, and isn't a prediction of a deposited film's stress.", "gpa": -5.9}, "thermal_conductivity": {"method": "Calculated by the harmonic theory of Allen and Feldman, in r²SCAN+rVV10 without spin, by our plane-wave PAW DFT code. That relaxed the cell's atoms again at its volume, to 0.003 eV/Å, and found its force constants by perturbation theory, at 500 eV and the k-point (¼, ¼, ¼). They were interpolated to 4×4×4 wavevectors. The long-ranged forces of the Born charges are left out in this cell, where the filled and empty levels at that k-point, which may be a defect's, lie within 0.5 eV, and the levels there are smeared by 0.05 eV. A mode's diffusivity sums its couplings to the others by the heat flux, and we gave that sum's delta function a Gaussian's standard deviation of 1.2 meV, which is four spacings of the lower half of the modes. The modes have Bose–Einstein statistics, and the structure is frozen at every temperature. Anharmonicity, the long free paths of sound waves, any electrons' heat and a film's interfaces are left out.", "known_error": "It failed its check, and can read far too low. For 17 films of silicon nitride, silicon and carbon at room temperature, it gave a median 0.7 of the measured value, and 0.4 to 1.0 for eight in ten. It told them apart no better than one constant does. Hydrogenated silicon came out at a third of the measured value, and a bulk diamond-like carbon at under a tenth. Three carbon films read 0.8 to 1.5 at room temperature, and 0.4 to 0.9 at 100 K.", "cautions": ["Some of these results are doubtful; see the notes after them."], "at_300_k_w_per_m_k": 0.622, "along_x_y_and_z_at_300_k_w_per_m_k": [0.649, 0.583, 0.635], "by_temperature_w_per_m_k": {"100 K": 0.365, "150 K": 0.487, "200 K": 0.556, "250 K": 0.597, "300 K": 0.622, "400 K": 0.651, "500 K": 0.666, "600 K": 0.674}, "notes_on_the_results": {"cautions": ["In this cell, halving or doubling the Gaussian changes the value at 100 K by 15%."]}}, "notes_on_the_results": {"remarks": ["At this density 3 of the 6 melts ended with a large hole, or with no network that runs through the cell in all three directions, and are left out.", "The cells that count have small voids, as 5% of their volume lies over 2.5 Å from any atom."]}, "run_times": ["r²SCAN+rVV10 relaxation, perturbation theory and Allen–Feldman sums in our DFT code (100 atoms): 584 s on 16 vCPUs (AMD EPYC)."]}